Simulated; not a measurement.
{"formula": "MgZr2Cu2", "space_group": "P4/mbm", "property": "magnetic moments under pressure", "method": {"name": "r²SCAN, from cells of slightly less and more volume with the shape and atoms relaxed, at 0 K", "program": "dft", "known_error": "In our tests of r²SCAN on three strongly magnetic metals, the net moment's fall with pressure was within 12% of the measured one in two of them, but three times too small in YFe₂, and in 29 crystals whose d ln m/d ln V was 1 or more, another meta-GGA found no magnetic order in half, and typically differed by a factor of two in the rest."}, "caution": "The crystal's structure or ground state is in some doubt; see the notes after the results.", "structure": {"cell": {"a": 7.35, "c": 3.343}, "sites": [["Mg", "2a", 0, 0, 0], ["Zr", "4h", 0.1709, 0.6709, 0.5], ["Cu", "4g", 0.3766, 0.8766, 0]], "relaxed_in": "r²SCAN", "starting_structure": "a calculated one from the Alexandria database"}, "values": {"log_moment_slope_with_log_volume": 1.36, "hydrostatic_bulk_modulus_GPa": 106}, "ground_state": {"method": "r²SCAN", "program": "dft", "energy_above_hull_meV_per_atom": 16, "magnetic_order": "antiferromagnetic", "kind_of_order_is_decided_in_this_method": false}, "notes_on_the_results": {"notes": ["With 2% less and more volume (steps of 0.02 in ln V), and the shape and atoms relaxed, in the same magnetic order, the pressure changes by +2.20 and −2.03 GPa, which is a bulk modulus of 106 GPa. Each 1% of volume changes a by 0.31% and c by 0.38%.", "The integral of the spin density's size, which is 0.18 μB per atom, changes by −2.69% when squeezed and by +2.73% when stretched, so d ln m/d ln V is 1.36.", "The remaining notes are on the crystal's structure and ground state.", "The crystal lies 16 meV per atom above another structure of this formula, one built by analogy with a form of Zr₂Cu₂In, in space group P4_2/mnm.", "The magnetic order is undecided, since the lowest states are too close to rank with confidence. DFT often gives a metal weak moments that the real one lacks, so this one's may not be real.", "In its magnetic order, a distortion strains the crystal by up to 0.2%, which is averaged out in the structure that is given."]}, "run_times": {"this_property": ["r²SCAN relaxation in a fixed cell, 8 runs (10 atoms, 500 k-points, spin-polarised): from 41 s (3 steps) to 85 s (2 steps) on 16 vCPUs, summing to 8.3 min."]}}